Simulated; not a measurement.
{"formula": "Ta2WIr", "space_group": "P4/mmm", "property": "relaxed structure and formation energy", "method": {"name": "r²SCAN", "program": "dft", "known_error": "On alloys and other crystals with few anions or none in our tests, it missed measured formation enthalpies by 0.05 eV per atom and volumes by 1.5% on average. Its competing phases and elements may have used any of our builds. Put on one zero, their energies agreed within 0.13 meV per atom in nine of ten, but about one magnetic run in fifty ended in another state."}, "notes": ["A learned potential took the relaxation's first steps, and DFT finished it. No distortion of lower symmetry was looked for, except any that an order of spins or orbitals brings, so the crystal may be unstable against one.", "The values with spin–orbit coupling rest on a further run, with no atom moved. All the others leave it out.", "The hull is built from a list of measured and predicted phases of these elements, in the same method. Most of those were relaxed by a learned potential and then loosely by DFT, which in a few left the potential's cell as it was.", "In our tests the cohesive energies of 22 transition metals missed by 0.4 eV per atom on average, and a compound carries its elements' errors in proportion.", "The states at the Fermi level are averaged over about 0.1 eV.", "The formation energy is relative to bcc Ta, bcc W and fcc Ir."], "values": {"formation_energy_eV_per_atom": -0.367, "energy_above_hull_meV_per_atom": 68, "cohesive_energy_eV_per_atom": 8.12, "band_gap_eV": 0.0, "states_at_fermi_level_per_eV_per_atom": 0.57, "unenhanced_sommerfeld_coefficient_mJ_per_K2_per_mol_of_atoms": 1.35, "density_g_per_cm3": 18.66, "volume_Å3_per_atom": 16.42, "magnetic_order": "none", "formation_energy_with_spin_orbit_eV_per_atom": -0.375, "band_gap_with_spin_orbit_eV": 0.0, "states_at_fermi_level_with_spin_orbit_per_eV_per_atom": 0.56, "dimensions_of_bonding": 3, "is_polar": false, "nearest_neighbours_Å": {"Ta–Ir": 2.77, "Ta–W": 2.77}, "neighbours": {"Ta": "4 W at 2.77 Å, 4 Ir at 2.77 Å and 6 Ta (4 at 3.15 and 2 at 3.31 Å)", "W": "8 Ta at 2.77 Å, 4 Ir at 3.15 Å and 2 W at 3.31 Å", "Ir": "8 Ta at 2.77 Å and 4 W at 3.15 Å"}, "shortest_distances_of_other_pairs_Å": {"Ir–Ir": 3.31}, "lowest_mixture_of_other_formulas": [{"formula": "Ta3Ir", "space_group": "Pm-3n", "share_of_atoms": 0.4, "formation_energy_eV_per_atom": -0.542, "structure_is_by_analogy": true}, {"formula": "TaIr", "space_group": "Cmcm", "share_of_atoms": 0.3, "formation_energy_eV_per_atom": -0.652, "structure_is_by_analogy": true}, {"formula": "TaW5", "space_group": "Cmmm", "share_of_atoms": 0.3, "formation_energy_eV_per_atom": -0.076, "structure_is_from": "Alexandria"}], "energy_above_that_mixture_meV_per_atom": 68}, "structure": {"cell": {"a": 4.456, "c": 3.308}, "sites": [["Ta", "2e", 0, 0.5, 0.5], ["W", "1a", 0, 0, 0], ["Ir", "1c", 0.5, 0.5, 0]], "relaxed_in": "r²SCAN", "before_relaxation": {"source": "a calculated one from the Alexandria database", "space_group": "P4/mmm", "cell": {"a": 4.472, "c": 3.337}, "sites": [["Ta", "2e", 0, 0.5, 0.5], ["W", "1a", 0, 0, 0], ["Ir", "1c", 0.5, 0.5, 0]]}}, "notes_on_the_results": {"notes": ["The TaIr in the mixture lies 11 meV per atom below a measured form, which is in space group Pmma (COD 1523600).", "Another structure of this formula, one built by analogy with a form of Ta₂MoIr, in space group Fm-3m, lies 19 meV per atom above the crystal.", "No lower state came from starting with parallel or opposed spins."]}, "run_times": {"relaxation_and_ground_state": ["The learned potential PET-MAD, first guess at the structure, which DFT may not use (4 atoms): 14 s on 4 vCPUs (AMD EPYC).", "r²SCAN single point, 10 runs: from 6 s (4 atoms, 512 k-points, light settings) to 19 s (8 atoms, 256 k-points, spin-polarised, light settings) on 4 vCPUs (Intel Xeon), summing to 2.0 min.", "r²SCAN relaxation (4 atoms, 588 k-points, 4 steps): 15 s on 4 vCPUs (Intel Xeon).", "r²SCAN relaxation (4 atoms, 3,146 k-points, 4 steps): 10 s on 16 vCPUs (Intel Xeon).", "r²SCAN single point with band energies (4 atoms, 686 k-points, bands at 312 k-points): 10 s on 4 vCPUs (Intel Xeon).", "r²SCAN single point with density of states (4 atoms, 2,873 k-points): 27 s on 4 vCPUs (Intel Xeon).", "r²SCAN+SOC single point with density of states (4 atoms, 2,873 k-points): 19 s on 16 vCPUs (Intel Xeon).", "Together these used 20 vCPU-minutes."]}}